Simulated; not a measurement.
{"material": "amorphous Si₇₆La₂₄ oxynitride with 18% N", "nominal_atomic_percent": {"La": 8.81, "N": 11.39, "O": 51.91, "Si": 27.89}, "how_its_cells_were_made": "The learned potential PET-MAD-S 1.6 cooled 6 melts of about 99 atoms (starting temperature 3800 to 4300 K) at 83 to 96 K/ps, with its pressure corrected to DFT's, to 45% of their starting temperature, and then to 300 K in a few ps. VASP, in r²SCAN+rVV10 without spin, then relaxed each glass's atoms and volume at 0 K. Springs kept the hot anions from pairing. So fast a quench leaves more disorder than a real glass has, and the composition may really crystallise or unmix.", "cell": "Number 2 of 6. One cell's values scatter about the glass's.", "atoms_in_the_cell": {"La": 9, "N": 11, "O": 51, "Si": 27}, "structure": {"method": "A learned potential's quench, last relaxed in r²SCAN+rVV10 by our DFT code.", "cubic_cell_side_angstrom": 11.252, "positions_angstrom": {"La": [[8.85, 2.67, 3.93], [8.93, 10.3, 5.74], [6.93, 8.72, 8.26], [1.35, 10.89, 3.71], [0.89, 5.13, 5.83], [4.89, 2.0, 2.05], [8.56, 3.68, 0.35], [3.05, 7.38, 1.52], [4.27, 3.06, 9.85]], "N": [[4.48, 5.22, 8.56], [3.57, 9.15, 5.73], [7.18, 5.85, 11.03], [6.54, 2.05, 6.08], [10.63, 5.37, 7.64], [9.66, 10.39, 0.65], [4.29, 5.94, 0.01], [0.81, 6.02, 2.09], [9.29, 9.8, 8.98], [6.55, 3.56, 3.79], [9.24, 1.87, 1.81]], "O": [[7.17, 10.83, 7.19], [6.11, 0.14, 2.15], [4.82, 7.87, 9.23], [11.21, 10.05, 7.13], [5.23, 1.21, 11.08], [4.26, 2.6, 4.49], [0.42, 8.27, 9.01], [3.39, 9.08, 11.13], [10.34, 8.16, 2.29], [7.05, 6.28, 4.29], [10.98, 4.13, 3.92], [0.81, 7.81, 0.28], [5.37, 10.21, 9.6], [0.59, 0.77, 1.53], [5.86, 3.7, 0.5], [1.1, 3.68, 8.7], [9.86, 3.82, 9.8], [3.28, 9.77, 2.99], [2.08, 0.01, 6.35], [3.94, 7.52, 3.98], [7.57, 8.41, 5.89], [3.32, 6.29, 6.34], [1.41, 7.39, 5.07], [0.67, 1.87, 10.52], [8.26, 5.98, 6.58], [2.54, 6.97, 9.57], [5.79, 9.63, 4.05], [9.89, 7.96, 7.13], [0.36, 5.74, 10.1], [4.66, 0.1, 6.83], [7.96, 8.56, 10.87], [7.56, 11.19, 10.42], [7.81, 0.18, 4.19], [10.25, 10.68, 2.97], [2.29, 4.19, 3.44], [1.99, 3.15, 5.82], [7.96, 9.35, 2.66], [2.26, 1.58, 3.53], [5.17, 4.45, 6.01], [5.8, 5.73, 2.17], [0.29, 1.26, 8.0], [2.79, 1.69, 8.9], [8.37, 4.73, 2.48], [5.83, 6.83, 6.71], [3.13, 9.77, 8.39], [6.01, 1.35, 8.7], [8.69, 6.86, 9.08], [9.68, 6.6, 0.37], [0.57, 3.4, 1.46], [10.94, 0.62, 5.43], [2.87, 2.31, 0.7]], "Si": [[4.27, 9.17, 4.13], [10.53, 9.04, 8.22], [4.08, 6.4, 9.66], [11.03, 4.6, 9.07], [5.8, 5.37, 0.56], [1.03, 7.19, 10.02], [4.01, 9.27, 9.7], [0.78, 4.45, 2.7], [0.53, 0.29, 6.77], [6.93, 5.08, 3.17], [10.99, 7.0, 1.31], [8.35, 6.94, 10.73], [2.95, 7.56, 5.37], [9.4, 6.45, 7.64], [6.06, 0.38, 10.03], [1.26, 2.09, 9.02], [8.72, 10.04, 10.52], [10.18, 0.54, 1.58], [1.28, 2.12, 0.76], [6.89, 10.53, 3.21], [5.69, 3.13, 5.19], [7.18, 6.86, 5.75], [2.65, 2.87, 4.41], [3.39, 10.4, 6.91], [9.46, 9.49, 2.09], [6.12, 0.84, 7.1], [4.71, 5.63, 6.97]]}}, "density": {"method": "The volume that VASP's r²SCAN+rVV10 gave after the learned potential's quench.", "known_error": "It was 4% from the measured density (root mean square) in 45 oxide glasses and dense films.", "g_per_cm3": 3.47}, "thermal_conductivity": {"method": "Calculated by the harmonic theory of Allen and Feldman, in r²SCAN+rVV10 without spin, by our plane-wave PAW DFT code. That relaxed the cell's atoms again at its volume, to 0.003 eV/Å, and found its force constants by perturbation theory, at 500 eV and Γ. They were interpolated to 4×4×4 wavevectors, with the long-ranged forces of the Born charges. A mode's diffusivity sums its couplings to the others by the heat flux, and we gave that sum's delta function a Gaussian's standard deviation of 1.4 meV, which is four spacings of the lower half of the modes. The modes have Bose–Einstein statistics, and the structure is frozen at every temperature. Anharmonicity, the long free paths of sound waves, any electrons' heat and a film's interfaces are left out.", "known_error": "It usually reads low, and it failed its check on films. For about 55 bulk oxide glasses at room temperature, it gave a median 0.8 of the measured value, and 0.65 to 1.1 for eight in ten. About a quarter of those were measured as diffusivities, which we multiplied by our own heat capacities. For 19 oxide and nitride films the median was 0.8 too, but that range was 0.5 to 1.6, and it predicted the changes between one laboratory's films no better than assuming none. In–Zn and In–Ga–Zn oxides read 0.45 to 0.75, and no oxide of Hf or Zr could be checked. Other temperatures are nearly unchecked, and the cold values can be much lower still, as Si₃N₄'s was at 100 K.", "cautions": ["Some of these results are doubtful; see the notes after them."], "at_300_k_w_per_m_k": 0.737, "along_x_y_and_z_at_300_k_w_per_m_k": [0.715, 0.79, 0.705], "by_temperature_w_per_m_k": {"100 K": 0.387, "150 K": 0.52, "200 K": 0.615, "250 K": 0.684, "300 K": 0.737, "400 K": 0.808, "500 K": 0.853, "600 K": 0.882}, "notes_on_the_results": {"cautions": ["In this cell, some interpolated modes away from Γ are imaginary, and are left out."]}}, "dielectric_response": {"method": "Perturbation theory in r²SCAN+rVV10 by our DFT code, on a shifted 2×2×2 mesh, with the ions' part from the harmonic modes at Γ. One soft mode can dominate that part in a cell.", "known_error": "These weren't themselves checked against measurements. In 356 oxide cells both constants were a median 2% above those of a method in VASP, whose static constant erred by about 25% against measured oxides. That one was 1.6 to 1.8 times too high for five of nine films with much La or Zr, and only 0.4 to 0.6 of the four highest measured constants, those of Nb₂O₅, SrTa₂O₆, LaLuO₃ and a bismuth borate.", "electronic_dielectric_constant": 2.94, "static_dielectric_constant": 10.0, "mean_born_charges_e": {"La": 3.85, "N": -2.26, "O": -1.91, "Si": 3.24}}, "run_times": ["r²SCAN+rVV10 relaxation, perturbation theory with a field and Allen–Feldman sums in our DFT code (98 atoms): 479 s on 16 vCPUs (AMD EPYC)."]}